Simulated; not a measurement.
{"formula": "ZnTiSb2O6", "space_group": "Pm", "property": "electric field gradients and quadrupole couplings", "method": {"name": "r²SCAN", "program": "dft", "known_error": "In our tests on 74 crystals, 83 quadrupole couplings of various elements lay typically 10% from the measured ones, and within 25% four times in five, though small ones can be far off."}, "notes": ["The gradients are for atoms at rest. Vzz is the tensor's principal value of largest size. A coupling is the size of eQVzz/h, for the isotope's tabulated quadrupole moment Q (Stone, IAEA, INDC(NDS)-0833, 2021). A site's number counts its element's sites in the structure's order.", "Spin–orbit coupling is left out, which can move the gradients at and beside Sb. In our tests it moved some heavy elements' by next to nothing, and Bi's in Bi₂Se₃ by over half.", "The remaining notes are on the crystal's structure and ground state.", "The gap in r²SCAN is typically 20 to 30% too narrow, by our tests."], "structure": {"cell": {"a": 4.679, "b": 5.447, "c": 5.498, "beta": 94.56}, "sites": [["Zn", "1a", 0, 0, 0], ["Ti", "1b", 0.0207, 0.5, 0.4679], ["Sb", "1a", 0.4331, 0, 0.6009], ["Sb", "1b", 0.4233, 0.5, 0.0648], ["O", "1a", 0.5918, 0, 0.9419], ["O", "1b", 0.6389, 0.5, 0.4183], ["O", "2c", 0.1377, 0.2478, 0.6974], ["O", "2c", 0.147, 0.2734, 0.2149]], "relaxed_in": "r²SCAN", "starting_structure": "a calculated one from the Alexandria database"}, "values": {"sites": {"Zn": {"Vzz_1e21_V_per_m2": 6.76, "asymmetry": 0.78, "isotope": "67Zn", "quadrupole_coupling_size_MHz": 20.0, "highest_NQR_line_MHz": 5.47}, "Ti": {"Vzz_1e21_V_per_m2": 4.15, "asymmetry": 0.01, "isotope": "49Ti", "quadrupole_coupling_size_MHz": 24.8, "highest_NQR_line_MHz": 5.32}, "Sb1": {"Vzz_1e21_V_per_m2": -38.4, "asymmetry": 0.37, "Vzz_axis": "at 44° to its shortest bond (to O)", "isotope": "121Sb", "quadrupole_coupling_size_MHz": 505, "highest_NQR_line_MHz": 148}, "Sb2": {"Vzz_1e21_V_per_m2": -41.4, "asymmetry": 0.26, "Vzz_axis": "at 39° to its shortest bond (to O)", "isotope": "121Sb", "quadrupole_coupling_size_MHz": 543, "highest_NQR_line_MHz": 161}, "O1": {"Vzz_1e21_V_per_m2": 5.68, "asymmetry": 0.39, "isotope": "17O", "quadrupole_coupling_size_MHz": 3.52, "highest_NQR_line_MHz": 1.03}, "O2": {"Vzz_1e21_V_per_m2": 4.63, "asymmetry": 0.16, "isotope": "17O", "quadrupole_coupling_size_MHz": 2.87, "highest_NQR_line_MHz": 0.856}, "O3": {"Vzz_1e21_V_per_m2": 4.55, "asymmetry": 0.73, "isotope": "17O", "quadrupole_coupling_size_MHz": 2.82, "highest_NQR_line_MHz": 0.779}, "O4": {"Vzz_1e21_V_per_m2": -6.56, "asymmetry": 0.63, "isotope": "17O", "quadrupole_coupling_size_MHz": 4.06, "highest_NQR_line_MHz": 1.14}}}, "ground_state": {"method": "r²SCAN", "program": "dft", "energy_above_hull_meV_per_atom": 81, "magnetic_order": "none"}, "notes_on_the_results": {"notes": ["By Löwdin's projections, Sb1's p orbital along the axis of Vzz holds 0.82 electrons, and the two across it 0.53 each on average; Sb2's p orbital along the axis of Vzz holds 0.80 electrons, and the two across it 0.52 each on average. These counts move charge from anions to cations, so they compare only between sites with like neighbours, and to about 0.03 electron. In our tests such counts followed large changes of a gradient, but not always those of about 10%."]}, "run_times": {"this_property": ["r²SCAN single point with electric field gradients (10 atoms, 280 k-points): 30 s on 4 vCPUs (AMD EPYC).", "r²SCAN single point (10 atoms, 280 k-points): 37 s on 4 vCPUs (AMD EPYC).", "Together these used 4.5 vCPU-minutes."]}}